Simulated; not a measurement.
{"material": "amorphous In₅₉Sn₃₁Al₁₀ oxide", "family": "amorphous oxide semiconductors", "design": {"base": "In", "second": "Sn", "second_percent": 31, "third": "Al", "third_percent": 10, "fourth": null, "fourth_percent": 0}, "nominal_atomic_percent": {"Al": 3.77, "In": 22.22, "O": 62.34, "Sn": 11.68}, "method": "One cell of this glass, which learned potentials quenched from the melt and DFT then relaxed. One cell's values scatter about the glass's. Springs kept the hot anions from pairing. So fast a quench leaves more disorder than a real glass has, and the composition may really crystallise or unmix. VASP then calculated the cells in r²SCAN+rVV10 at one k-point, without spin. A cell counts as relaxed if no force is over 0.15 eV/Å. A learned potential proposes how the ions follow a strain or a field, and directions in which it slides are pinned. That can leave one cell's modulus a fifth too high. The moduli are Voigt's averages, an upper bound. Neighbours are counted within 1.32 times the cation's usual distance to its three nearest anions, and their means are over the cations. The mean bond length averages each kind of bond's median. The formation energy is from the elements' crystals and molecules, whose runs had their own cutoff and k-meshes, with no correction. The electrons' responses are plain r²SCAN's. ε∞ is from our DFT code, by perturbation theory on a 3×3×3 mesh, with the cells as VASP had relaxed them. The ions' part of κ is VASP's, with Born charges from a finite field at one k-point. The spectrum is VASP's, of independent electrons on a 3×3×3 mesh, with the empty bands raised by HSE06's shift. Tauc's line is fitted where α is 30,000 to 200,000 per cm, and no gap is given where it ends well below the cells' lowest transitions. The index is at 633 nm, from our DFT code's ε∞, with that spectrum's dispersion.", "check_against_measurements": {"summary": "Against measurements on dense films and bulk glasses of oxides and oxynitrides, this method's mean error, and its root-mean-square error in a change, were: density 1% low and 5% (45 cases); Young's modulus 18% low and 21% (29 cases); index 1% high and 3% (34 cases); dielectric constant κ 3% low and 37% (76 cases); Tauc gap 13% low and 23% (31 cases, and 1 with no value). Over amorphous materials of all sorts, they were 1% high and 2% for 50 bond lengths, and 1% high and 13% for 53 coordination numbers. No formation energy or thermal conductivity was compared. Those cases had ε∞ from VASP's finite field at one k-point, so the index and κ with our DFT code's ε∞ haven't been compared with measurements.", "properties": {"density": {"bar": "met", "least_change_taken_as_resolved": "12%"}, "Young's modulus": {"bar": "missed, with an error in a change of 21% (23% among films), against a bar of 11% and 64% for predicting no change", "least_change_taken_as_resolved": "26%"}, "refractive index": {"bar": "missed, with an error in a change of 4.1% among films, against a bar of 3.5% and 19% for predicting no change", "least_change_taken_as_resolved": "7%"}, "dielectric constant κ": {"bar": "missed, with an error in a change of 37% (45% among films), against a bar of 15% and 90% for predicting no change", "least_change_taken_as_resolved": "57%"}, "mean bond length": {"bar": "missed, with an error in a change of 2.7% among films, against a bar of 2% and 22% for predicting no change", "least_change_taken_as_resolved": "4%"}, "mean coordination number": {"bar": "missed, with an error in a change of 13% (15% among films), against a bar of 10% and 69% for predicting no change", "least_change_taken_as_resolved": "17%"}}}, "atoms_in_the_cell": {"Al": 4, "In": 22, "O": 61, "Sn": 11}, "density_g_per_cm3": 6.434, "youngs_modulus_gpa": 117.039, "mean_coordination": 5.595, "mean_bond_length_angstrom": 2.107, "formation_energy_ev_per_atom": -1.92, "static_dielectric_constant": 14.749, "refractive_index": 2.109, "bulk_modulus_gpa": 112.432, "shear_modulus_gpa": 44.115, "electronic_dielectric_constant": 4.218, "hse06_gap_between_levels_at_gamma_ev": 2.139, "failures": [], "structure_from_the_learned_potential": {"cubic_cell_side_angstrom": 10.831, "positions_angstrom": {"Al": [[5.585, 4.099, 3.511], [1.828, 10.757, 4.131], [3.343, 0.216, 6.59], [6.853, 1.271, 3.065]], "In": [[1.657, 6.675, 10.264], [8.816, 1.765, 0.246], [9.671, 0.949, 3.873], [2.834, 6.122, 3.817], [5.356, 7.293, 10.394], [5.106, 9.531, 3.983], [6.516, 0.527, 8.774], [5.057, 1.68, 0.776], [1.535, 1.82, 1.248], [1.122, 2.787, 5.015], [6.233, 1.971, 5.945], [10.401, 4.161, 9.908], [3.364, 9.724, 9.665], [8.186, 9.506, 5.972], [8.51, 6.603, 0.429], [6.929, 4.004, 9.754], [3.86, 2.582, 8.769], [10.73, 8.205, 4.411], [8.61, 4.209, 3.948], [8.489, 6.052, 7.188], [7.55, 7.145, 3.816], [0.682, 0.761, 9.227]], "O": [[0.397, 3.673, 6.853], [4.108, 9.555, 6.05], [7.245, 8.314, 10.63], [8.746, 4.354, 8.504], [0.444, 3.553, 0.895], [9.964, 2.09, 8.991], [7.941, 2.233, 4.196], [10.257, 1.585, 5.773], [3.359, 2.606, 1.693], [2.255, 4.597, 5.127], [8.952, 5.965, 2.535], [3.742, 7.907, 3.341], [2.147, 10.534, 0.538], [4.021, 6.51, 6.008], [2.149, 10.609, 7.917], [8.99, 7.104, 8.955], [8.371, 0.699, 2.139], [4.623, 0.603, 9.785], [3.656, 6.04, 10.502], [5.148, 3.566, 5.162], [4.447, 5.11, 2.718], [5.962, 0.139, 1.844], [2.465, 1.106, 5.386], [9.236, 9.769, 4.259], [8.902, 7.345, 5.465], [1.223, 9.531, 5.413], [2.087, 5.452, 1.784], [10.516, 6.047, 0.308], [4.769, 3.523, 10.474], [9.29, 8.716, 1.33], [4.844, 8.46, 8.713], [10.574, 3.802, 3.576], [6.026, 2.74, 2.493], [3.381, 10.532, 3.218], [9.887, 9.418, 7.329], [0.822, 7.017, 6.47], [1.001, 5.306, 8.902], [6.26, 0.385, 4.533], [2.126, 8.141, 8.816], [10.642, 0.785, 0.573], [6.414, 8.386, 5.301], [7.75, 1.437, 7.23], [1.456, 8.038, 0.926], [3.319, 4.333, 7.671], [2.082, 2.149, 9.78], [0.946, 9.583, 2.876], [6.335, 6.318, 7.341], [7.202, 9.544, 7.806], [6.648, 8.55, 2.655], [0.88, 1.307, 3.348], [5.871, 3.512, 7.913], [10.736, 9.597, 9.693], [8.514, 4.291, 6.008], [8.125, 10.636, 10.227], [6.646, 5.743, 0.005], [6.849, 1.971, 10.291], [0.733, 6.587, 3.562], [6.809, 5.247, 3.997], [4.303, 8.829, 0.523], [4.664, 1.201, 7.242], [8.639, 3.821, 0.315]], "Sn": [[5.003, 4.874, 6.713], [1.622, 5.239, 6.987], [2.9, 9.038, 1.928], [0.119, 5.21, 2.148], [8.795, 9.062, 9.09], [9.344, 2.801, 7.132], [5.164, 8.01, 6.836], [7.497, 9.727, 1.261], [3.641, 4.515, 0.989], [0.188, 9.62, 0.917], [1.009, 8.845, 7.326]]}}, "structure_relaxed_by_dft": {"cubic_cell_side_angstrom": 10.825, "positions_angstrom": {"Al": [[5.581, 4.112, 3.503], [1.828, 10.757, 4.126], [3.339, 0.22, 6.59], [6.847, 1.282, 3.063]], "In": [[1.643, 6.684, 10.257], [8.804, 1.762, 0.243], [9.669, 0.958, 3.852], [2.836, 6.129, 3.816], [5.355, 7.285, 10.379], [5.103, 9.538, 3.978], [6.504, 0.513, 8.773], [5.053, 1.69, 0.772], [1.54, 1.819, 1.246], [1.129, 2.79, 5.002], [6.236, 1.981, 5.95], [10.407, 4.146, 9.902], [3.364, 9.722, 9.65], [8.184, 9.548, 5.98], [8.494, 6.555, 0.439], [6.929, 3.998, 9.725], [3.839, 2.586, 8.76], [10.712, 8.205, 4.387], [8.598, 4.218, 3.946], [8.512, 6.04, 7.172], [7.548, 7.156, 3.828], [0.677, 0.73, 9.251]], "O": [[0.415, 3.648, 6.86], [4.101, 9.552, 6.049], [7.247, 8.29, 10.636], [8.757, 4.339, 8.496], [0.424, 3.536, 0.909], [9.951, 2.058, 8.993], [7.938, 2.243, 4.186], [10.255, 1.572, 5.757], [3.36, 2.618, 1.691], [2.257, 4.6, 5.122], [8.933, 5.948, 2.542], [3.731, 7.917, 3.338], [2.139, 10.533, 0.517], [4.039, 6.52, 5.983], [2.14, 10.612, 7.911], [8.984, 7.081, 8.95], [8.357, 0.699, 2.135], [4.613, 0.604, 9.786], [3.644, 6.054, 10.497], [5.136, 3.56, 5.145], [4.455, 5.13, 2.699], [5.953, 0.145, 1.848], [2.465, 1.106, 5.381], [9.224, 9.777, 4.257], [8.91, 7.351, 5.462], [1.227, 9.519, 5.401], [2.085, 5.43, 1.79], [10.511, 6.047, 0.313], [4.761, 3.53, 10.445], [9.273, 8.701, 1.382], [4.835, 8.454, 8.703], [10.575, 3.811, 3.596], [6.028, 2.755, 2.482], [3.378, 10.541, 3.206], [9.887, 9.423, 7.343], [0.82, 6.999, 6.477], [1.018, 5.29, 8.906], [6.264, 0.394, 4.533], [2.112, 8.145, 8.807], [10.626, 0.777, 0.596], [6.425, 8.407, 5.301], [7.759, 1.392, 7.215], [1.454, 8.033, 0.94], [3.343, 4.354, 7.665], [2.058, 2.161, 9.769], [0.937, 9.59, 2.882], [6.349, 6.319, 7.332], [7.189, 9.514, 7.814], [6.632, 8.544, 2.657], [0.887, 1.314, 3.34], [5.899, 3.505, 7.868], [10.705, 9.562, 9.727], [8.53, 4.275, 6.003], [8.111, 10.617, 10.227], [6.627, 5.724, 10.819], [6.843, 1.97, 10.274], [0.735, 6.592, 3.55], [6.785, 5.264, 4.043], [4.311, 8.826, 0.516], [4.66, 1.202, 7.241], [8.629, 3.828, 0.315]], "Sn": [[5.023, 4.881, 6.687], [1.625, 5.227, 6.989], [2.904, 9.046, 1.913], [0.119, 5.201, 2.152], [8.781, 9.037, 9.095], [9.352, 2.776, 7.129], [5.18, 8.011, 6.827], [7.483, 9.716, 1.265], [3.645, 4.524, 0.979], [0.169, 9.603, 0.943], [1.011, 8.837, 7.304]]}}, "run_times": ["r²SCAN response to a field in our DFT code, 4 runs (98 to 101 atoms): 29 to 31 s each on one H100."]}